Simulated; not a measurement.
{"formula": "Ti2NbRu3", "space_group": "P4/mmm", "property": "Bader charges", "method": {"name": "r²SCAN, with Bader's analysis of the density", "program": "our DFT code", "known_error": "In our tests on over 100 crystals, our DFT code's and VASP's mean charges of an element differed by 0.01 e in the median, and by about 0.3 e at most, in perchlorates, where our DFT code's match a calculation with all the electrons."}, "notes": ["Sites are numbered by element in the order of the structure's list, and are given only where an element's atoms differ by 0.05 e or more.", "A Bader charge is not an oxidation state: in a salt it's usually smaller, and in an alloy it also counts how the atoms share the space.", "Our own script averages the atoms' charges, and gives any maximum of the density on a bond between two like atoms of a non-metal or metalloid to those atoms.", "Electrons between the atoms, as in an electride, count as an atom's unless the density has a maximum there."], "structure": {"cell": {"a": 3.083, "c": 9.369}, "sites": [["Ti", "2g", 0, 0, 0.3371], ["Nb", "1a", 0, 0, 0], ["Ru", "1d", 0.5, 0.5, 0.5], ["Ru", "2h", 0.5, 0.5, 0.1766]], "relaxed_in": "r²SCAN", "starting_structure": "a calculated one from the Alexandria database"}, "values": {"mean_charges_e": {"Ti": 1.45, "Nb": 1.1, "Ru": -1.34}, "charges_of_unlike_sites_e": {"Ru1": -1.42, "Ru2": -1.3}, "mean_basin_volumes_Å3": {"Ti": 9.1, "Nb": 13.3, "Ru": 19.2}}, "ground_state": {"method": "r²SCAN", "program": "our DFT code", "energy_above_hull_meV_per_atom": 16, "magnetic_order": "none"}, "run_times": {"this_property": ["Our DFT code, r²SCAN single point with Bader charges (6 atoms, 972 k-points): 18 s on 4 vCPUs (AMD EPYC)."]}}